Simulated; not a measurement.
{"formula": "LaSc2Fe", "space_group": "P4/mmm", "property": "optical response and colour of a metal", "method": {"name": "r²SCAN", "program": "dft", "known_error": "In our tests on 21 metals, its reflectance near 633 nm missed the measured one by 4 percentage points in the median, but by 19 to 28 in copper, TiN and AuAl₂, and in an earlier test by 38 in VN."}, "notes": ["The spectrum is that of independent particles, without local fields or spin–orbit coupling. The free electrons' damping isn't calculated, but taken as 0.1 eV. The transitions between bands are smeared by 0.1 eV, and their lifetimes, which would smooth peaks and dips, are left out.", "A reflectance is a flat surface's at normal incidence, and the colour is that of its mirror reflection in daylight. They and ε are means over polarisations. The film is free-standing and has that mean ε, and the sunlight is AM1.5G. The sphere is far smaller than the wavelength, and a value for a range is a mean over photon energy.", "These are the figures of the magnetic order that is given, and can change much with that order. The plasma energy and colour can be far off if the moments are false. r²SCAN misplaces the f levels of La, so the transitions from or to them are unreliable.", "The lowest plasmon is taken as the first energy at which ε₁ rises through zero with an ε₂ under 2, or under 5 if that zero is sharp. The strongest peak of energy loss can lie far higher. Over 8 eV ε₁ often grazes zero, so the plasmon can be many eV wide, and another zero could have counted. Its energy hasn't been tested against measurement.", "The remaining notes are on the crystal's structure and ground state.", "r²SCAN puts the magnetic metals Cr, Fe and Co too low in energy beside many of their compounds, so one that has been made can seem unstable, most of all where that element is among its competing phases.", "r²SCAN can give a metal moments that are too large, or that the real one lacks, and can choose the wrong order."], "caution": "The crystal's structure or ground state is in some doubt; see the notes after the results.", "values": {"unscreened_plasma_energy_of_free_electrons_eV": 4.21, "least_unscreened_plasma_energy_over_polarisations_eV": 2.51, "polarisation_of_plasmon_and_onset": "across c", "lowest_plasmon_eV": 12.0, "interband_onset_eV": null, "reflectance_percent": {"450 nm": 55, "550 nm": 59, "633 nm": 61, "650 nm": 61}, "permittivity_at_633_nm": {"ε1": -6.7, "ε2": 20}, "interband_ε2": {"0.5 eV": 40, "0.75 eV": 32, "1 eV": 31, "1.25 eV": 28, "1.5 eV": 27, "2 eV": 19, "3 eV": 9.9, "5 eV": 5.6}, "plasmonic_quality_−ε1/ε2_at_633_nm": 0.33, "colour_CIELAB": {"L*": 81, "a*": -2, "b*": 3, "C*": 3}, "sunlight_absorbed_by_an_opaque_piece_percent": 38, "daylight_through_a_10_nm_film_percent": 24, "width_of_hyperbolic_range_eV": 0.0, "absorption_of_a_small_sphere_in_water_um2_per_um3": {"400 to 700 nm": 19, "700 to 1350 nm": 5.0}, "mean_interband_ε2_from_800_to_2500_nm": 30}, "structure": {"cell": {"a": 3.28, "c": 8.788}, "sites": [["La", "1a", 0, 0, 0], ["Sc", "2h", 0.5, 0.5, 0.3274], ["Fe", "1b", 0, 0, 0.5]], "relaxed_in": "r²SCAN", "starting_structure": "a calculated one from the Alexandria database"}, "ground_state": {"method": "r²SCAN", "program": "dft", "energy_above_hull_meV_per_atom": 141, "magnetic_order": "ferromagnetic", "kind_of_order_is_decided_in_this_method": false}, "notes_on_the_results": {"notes": ["The free electrons' plasma energy is 4.21 eV (4.8 across c and 2.5 along c). The plasmon is given for light polarised across c, where the crystal conducts best. With the transitions between bands, the lowest plasmon lies at 12.00 eV, where that polarisation's ε₁ rises through zero and ε₂, with the free electrons' part, is 0.52.", "For light polarised across c, the ε₂ of the transitions between bands is already over 1 at 0.3 eV, the lowest energy that is looked at, so no onset is given. A clear window, in which it stays under 1 just above the plasmon, is looked for only where the plasmon lies under 5 eV.", "At 633 nm, depending on the polarisation, it reflects 58% across c and 66% along c, a contrast of 8 points.", "The absorption of a small sphere of it in water has no strong, clear peak between 0.5 and 5 eV, but rises to 95 μm² per μm³ by 5 eV. The sphere's plasmon needs ε₁ near −3.5 and a small ε₂.", "From 0.46 eV to 1.71 eV, ε₁ is negative for one polarisation and positive for another. But to count as hyperbolic it has to be larger in size than ε₂ in both, and no such range is 0.05 eV wide. Within that stretch it comes nearest at 0.68 eV, where ε is −40 + 39i across c and 19 + 35i along c.", "The remaining notes are on the crystal's structure and ground state.", "The magnetic order is undecided, since the lowest states are too close to rank with confidence."]}, "run_times": {"this_property": ["r²SCAN single point with independent-particle optics (4 atoms, 2,312 k-points, 1,156-point k-mesh for the optics, 83 bands, k·p interpolation between the k-points, spin-polarised): 1.7 min on 4 vCPUs (AMD EPYC)."]}}